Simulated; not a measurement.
{"formula": "CsRbH2", "space_group": "P4/mmm", "property": "relaxed structure and formation energy", "method": {"name": "r²SCAN+rVV10", "program": "dft"}, "notes": ["A learned potential took the relaxation's first steps, and DFT finished it. No distortion of lower symmetry was looked for, except any that an order of spins or orbitals brings, so the crystal may be unstable against one.", "The hull is built from a list of measured and predicted phases of these elements, in the same method. Most of those were relaxed by a learned potential and then loosely by DFT, which in a few left the potential's cell as it was.", "The formation energy leaves out zero-point energy, which matters with so much hydrogen.", "A label such as H1 counts that element's sites, in the structure's order.", "The formation energy is relative to bcc Cs, bcc Rb and H₂ molecules.", "Our list of phases has no other structure of this formula, so none was compared.", "The gap in r²SCAN+rVV10 is typically 20 to 30% too narrow, by our tests."], "structure": {"cell": {"a": 4.344, "c": 6.153}, "sites": [["Cs", "1a", 0, 0, 0], ["Rb", "1d", 0.5, 0.5, 0.5], ["H", "1b", 0, 0, 0.5], ["H", "1c", 0.5, 0.5, 0]], "relaxed_in": "r²SCAN+rVV10", "before_relaxation": {"source": "a calculated one from the Open Quantum Materials Database", "space_group": "P4/mmm", "cell": {"a": 4.328, "c": 6.136}, "sites": [["Cs", "1a", 0, 0, 0], ["Rb", "1d", 0.5, 0.5, 0.5], ["H", "1b", 0, 0, 0.5], ["H", "1c", 0.5, 0.5, 0]]}}, "values": {"formation_energy_eV_per_atom": -0.273, "energy_above_hull_meV_per_atom": 17, "cohesive_energy_eV_per_atom": 1.84, "band_gap_eV": 2.37, "gap_is_direct": true, "least_direct_gap_eV": 2.37, "density_g_per_cm3": 3.15, "volume_Å3_per_atom": 29.02, "magnetic_order": "none", "dimensions_of_bonding": 3, "is_polar": false, "nearest_neighbours_Å": {"Cs–H": 3.07, "Rb–H": 3.07}, "neighbours": {"Cs": "6 H (4 at 3.07 and 2 at 3.08 Å) [CsH₆ octahedron]", "Rb": "6 H (4 at 3.07 and 2 at 3.08 Å) [RbH₆ octahedron]", "H1": "4 Rb at 3.07 Å and 2 Cs at 3.08 Å", "H2": "4 Cs at 3.07 Å and 2 Rb at 3.08 Å"}, "lowest_mixture_of_other_formulas": [{"formula": "CsH", "space_group": "Pm-3m", "share_of_atoms": 0.5, "formation_energy_eV_per_atom": -0.3, "structure_is_from": "the Materials Project"}, {"formula": "RbH", "space_group": "Fm-3m", "share_of_atoms": 0.5, "formation_energy_eV_per_atom": -0.279, "structure_is_from": "the Materials Project"}], "energy_above_that_mixture_meV_per_atom": 17}, "notes_on_the_results": {"notes": ["The CsH in the mixture lies 7 meV per atom below a measured form, which is in space group Fm-3m (COD 9008622).", "The relaxed crystal is itself among the listed phases, one from OQMD.", "No moments survive from a start with parallel spins.", "The band gap is direct, at R."], "on_the_method": {"known_error": "On compounds with a large volume per atom in our tests, it missed measured formation enthalpies by 0.06 eV per atom and volumes by 1.7% on average. Its competing phases and elements may have used any of our builds. Put on one zero, their energies agreed within 0.13 meV per atom in nine of ten, but about one magnetic run in fifty ended in another state."}}, "run_times": {"relaxation_and_ground_state": ["The learned potential PET-MAD, first guess at the structure, which DFT may not use (4 atoms): 9 s on 4 vCPUs (AMD EPYC).", "r²SCAN+rVV10 single point, 2 runs (4 atoms): 7 s (360 k-points) and 9 s (72 k-points, spin-polarised) on 4 vCPUs (Intel Xeon).", "r²SCAN+rVV10 relaxation (4 atoms, 72 k-points, 4 steps): 9 s on 4 vCPUs (Intel Xeon).", "r²SCAN+rVV10 single point with band energies, 3 runs (4 atoms, 72 k-points): from 6 s (bands at 12 k-points) to 9 s (bands at 79 k-points) on 4 vCPUs (Intel Xeon), summing to 22 s.", "Together these used 3.7 vCPU-minutes."]}}